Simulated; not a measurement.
{"material": "amorphous SiO₂/largely crystalline HfO₂ with an oxide layer of 50% Ca and 50% Pb", "family": "dipole layers between amorphous silica and largely crystalline hafnia", "design": {"dopant": "Ca", "codopant": "Pb", "share": 50}, "added_cations_1e14_per_cm2": {"Ca": 3.63, "Pb": 3.63}, "method": "Learned potentials made this structure. NEP89 quenched the two films, and PET-MAD relaxed them, and then, with every mass set to 25 u, melted the middle of the stack at 5000 K, held it at 3200 K for 4.5 ps, cooled it to 1400 K in 9 ps and then to 100 K, and relaxed it. r²SCAN at 500 eV (PAW, Γ point, dipole correction) then relaxed it for up to 12 steps, towards 0.12 eV/Å. Atoms tagged 0 stayed where the potentials put them, and those tagged 2 moved as one body. The undoped stacks' and crystalline oxides' values were calculated beforehand in the DFT code, with the same PAW files. A threshold shift is the vacuum step of a blank, which is the same stack with a layer of HfO₂, less this stack's.", "check_against_measurements": "This method missed its check: for six elements, differences between mean shifts were 0.32 V off, where 0.25 was allowed and predicting no change gives 0.44. That supports a large change's direction, and not its size. The other quantities are unchecked. No measured shift was compared for Ca. No measured shift was compared for Pb.", "limits": "There is no silicon channel, gate metal or fixed charge, and the layer was put at the interface by hand. The potentials have no explicit long-range electrostatics. PET-MAD's energies favour large dipoles more than r²SCAN's do, so it probably exaggerates differences between layers. The slab's free faces can set its gap. The melt's height is fixed by an assumed volume for each oxide, which the added thickness mostly repeats.", "note": "This is one small glass. Its step scatters from glass to glass by 0.6 to 1.2 V, depending on the layer, so only the mean of many is a prediction. A state's shares are as the DFT code divides it among the atoms, and another division would give other shares.", "zero_of_the_shifts": "The blank only adds HfO₂ to HfO₂, which should shift nothing, yet its vacuum step lies 0.26 ± 0.05 V from that of the stack with no layer, for an unknown cause. So the zero of these shifts is unsure by about that much, and those from the blank were mostly more negative than the measured ones.", "threshold_shift_of_all_cells_V": {"mean": -0.841, "standard_error": 0.073, "cells": 128, "mean_from_the_stack_with_no_layer": -0.576}, "r2SCAN": {"vacuum_step_hafnia_less_silica_eV": -0.961, "slab_gap_eV": 3.703, "highest_filled_state_shares": {"O": 0.76, "Si": 0.01, "Hf": 0.03, "Ca": 0.01, "Pb": 0.2}, "lowest_empty_state_shares": {"O": 0.39, "Si": 0.0, "Hf": 0.61, "Ca": 0.0, "Pb": 0.0}, "threshold_shift_V": -0.647, "largest_force_left_eV_per_angstrom": 0.074, "dopants": {"Ca": {"effective_coordination_number": 4.6, "oxygen_bond_angstrom": 2.372, "share_of_its_oxygens_on_Si": 0.3, "share_of_its_oxygens_on_Hf": 0.75}, "Pb": {"effective_coordination_number": 3.89, "oxygen_bond_angstrom": 2.401, "share_of_its_oxygens_on_Si": 0.62, "share_of_its_oxygens_on_Hf": 0.62}}, "Si_O_Si_bridges": 41, "oxygens_on_one_Si": 14, "O_O_bonds": 0}, "structure_from_the_learned_potentials": {"cell_angstrom": [10.5, 10.5, 29.0], "elements": "O O O Si O Si O Si O O O Si Si O Si O Si O O Si O O O Si Si O O O Si Si O Si O Si O Si O Si O Si O O Si O Si O O O O Si O O O O O O O O O O Si O Si O Si O O O O O Si O Hf Hf O Hf O O O O O O Hf O Hf Hf O Hf O Hf O O O O O Hf Hf Hf O O Hf O Hf O O O O Hf Hf O O O Hf O O O Hf O O Hf O O O Hf O O O O O O Hf O Hf O O O Hf O O Hf O O Hf O Ca Pb O O O Ca O Pb Ca Pb O O Ca Pb O O", "tags": "1110100110100011111010010000001110010101011001001011010100111100100011102221121221221211112211121112121211212121221211222122212121112122121212211111111111111111", "positions_angstrom": [[2.578, 5.822, 10.087], [3.934, 5.598, 16.029], [4.552, 0.03, 9.824], [3.048, 6.274, 8.569], [5.817, 5.973, 10.137], [3.704, 4.766, 6.104], [3.866, 1.414, 7.614], [6.412, 3.157, 13.31], [0.341, 9.203, 12.586], [5.513, 8.206, 5.489], [5.124, 3.512, 10.143], [8.765, 9.824, 6.422], [5.03, 0.634, 8.431], [2.208, 0.648, 5.665], [3.536, 9.776, 10.88], [4.119, 10.329, 12.279], [5.684, 7.245, 9.158], [8.635, 8.405, 11.275], [8.919, 1.821, 9.81], [8.962, 6.721, 6.613], [1.347, 6.58, 15.745], [8.94, 5.704, 7.893], [10.147, 10.12, 5.577], [2.052, 7.034, 11.171], [7.987, 1.631, 8.408], [7.657, 6.452, 5.642], [0.04, 3.918, 9.05], [5.44, 9.821, 7.54], [5.764, 9.775, 5.933], [8.961, 4.293, 8.689], [5.927, 3.442, 14.85], [7.051, 8.744, 11.476], [0.895, 1.552, 8.842], [3.611, 1.467, 6.014], [2.461, 5.691, 5.501], [6.322, 4.473, 10.558], [8.666, 0.412, 7.612], [0.435, 3.254, 15.33], [1.766, 6.825, 7.748], [0.984, 10.465, 9.152], [6.324, 6.992, 7.687], [7.864, 4.397, 9.914], [2.377, 5.424, 16.205], [6.371, 1.542, 8.481], [6.106, 6.777, 6.081], [6.769, 10.357, 11.703], [8.414, 3.063, 7.759], [5.112, 5.533, 5.678], [2.164, 10.33, 10.246], [1.471, 6.856, 6.139], [6.33, 8.436, 10.023], [10.213, 9.915, 9.974], [4.819, 0.511, 5.337], [1.871, 3.983, 15.696], [8.879, 8.308, 7.018], [5.402, 2.068, 12.57], [3.632, 4.993, 7.724], [3.628, 3.132, 5.691], [1.758, 6.434, 12.618], [0.742, 2.615, 11.222], [10.198, 8.796, 11.164], [6.595, 4.368, 12.212], [1.202, 9.896, 6.084], [1.726, 8.403, 5.604], [5.594, 0.451, 12.689], [1.096, 9.805, 7.688], [4.09, 7.516, 8.767], [7.354, 10.024, 5.605], [10.387, 3.696, 13.871], [0.635, 7.575, 10.555], [10.464, 2.447, 9.849], [10.402, 6.494, 5.871], [4.103, 9.373, 23.229], [9.36, 9.368, 23.241], [5.25, 0.62, 23.663], [2.789, 9.483, 19.45], [1.557, 4.178, 20.048], [0.323, 2.368, 21.844], [5.664, 7.961, 15.968], [5.575, 5.872, 21.844], [5.246, 4.122, 23.658], [3.898, 3.857, 18.961], [4.099, 5.869, 23.228], [8.105, 2.368, 21.658], [6.797, 1.515, 15.533], [1.441, 0.62, 22.126], [9.912, 6.156, 18.411], [0.611, 7.704, 17.507], [8.357, 0.46, 15.812], [8.145, 5.743, 19.431], [0.326, 9.369, 21.846], [8.101, 5.871, 21.657], [1.598, 0.521, 20.047], [2.878, 8.354, 14.38], [6.868, 4.176, 20.015], [1.435, 7.618, 22.122], [0.867, 7.947, 14.189], [2.616, 2.365, 19.5], [7.268, 7.62, 19.883], [2.809, 0.624, 23.601], [5.624, 0.453, 18.343], [0.003, 7.614, 23.656], [3.094, 5.675, 19.558], [5.245, 7.62, 23.659], [7.084, 5.928, 17.767], [6.824, 0.66, 20.062], [8.064, 0.62, 23.619], [6.004, 7.666, 17.935], [4.1, 2.369, 23.231], [4.566, 9.146, 18.41], [2.848, 5.866, 21.639], [9.286, 3.886, 19.438], [1.437, 4.118, 22.123], [2.854, 9.38, 21.641], [7.737, 2.287, 13.694], [5.581, 9.373, 21.849], [7.926, 2.402, 19.486], [9.182, 0.905, 19.049], [2.806, 4.121, 23.597], [9.357, 2.365, 23.24], [0.32, 5.867, 21.84], [7.09, 9.478, 18.014], [8.06, 7.62, 23.614], [6.691, 4.12, 22.14], [0.002, 4.117, 23.658], [6.809, 2.239, 17.769], [2.853, 2.367, 21.64], [1.279, 2.425, 18.075], [2.806, 7.622, 23.591], [3.979, 0.884, 19.345], [8.397, 9.597, 19.527], [9.688, 6.892, 13.905], [9.355, 5.866, 23.24], [9.919, 3.701, 16.527], [8.059, 4.119, 23.614], [8.109, 9.377, 21.658], [0.299, 4.198, 18.235], [0.007, 0.617, 23.661], [1.982, 7.586, 19.877], [6.695, 0.621, 22.143], [4.641, 6.518, 18.815], [5.58, 2.37, 21.85], [6.69, 7.621, 22.141], [1.93, 5.604, 17.833], [3.839, 9.523, 15.953], [9.822, 5.325, 12.475], [6.52, 7.994, 12.782], [2.005, 9.199, 17.636], [5.966, 0.089, 14.221], [2.981, 3.336, 10.255], [9.895, 8.84, 18.586], [9.922, 1.466, 13.182], [10.355, 0.46, 17.026], [7.712, 8.629, 14.81], [5.087, 0.83, 16.5], [3.231, 8.188, 11.14], [5.454, 4.325, 17.286], [4.517, 6.854, 14.029], [0.048, 8.761, 15.873], [0.6, 1.648, 15.214]]}, "structure_after_r2SCAN": {"cell_angstrom": [10.5, 10.5, 29.0], "elements": "O O O Si O Si O Si O O O Si Si O Si O Si O O Si O O O Si Si O O O Si Si O Si O Si O Si O Si O Si O O Si O Si O O O O Si O O O O O O O O O O Si O Si O Si O O O O O Si O Hf Hf O Hf O O O O O O Hf O Hf Hf O Hf O Hf O O O O O Hf Hf Hf O O Hf O Hf O O O O Hf Hf O O O Hf O O O Hf O O Hf O O O Hf O O O O O O Hf O Hf O O O Hf O O Hf O O Hf O Ca Pb O O O Ca O Pb Ca Pb O O Ca Pb O O", "tags": "1110100110100011111010010000001110010101011001001011010100111100100011102221121221221211112211121112121211212121221211222122212121112122121212211111111111111111", "positions_angstrom": [[2.573, 5.831, 10.085], [3.968, 5.557, 15.808], [4.539, 0.028, 9.816], [3.048, 6.274, 8.569], [5.831, 6.026, 10.156], [3.704, 4.766, 6.104], [3.866, 1.414, 7.614], [6.411, 3.182, 13.243], [0.329, 9.213, 12.524], [5.513, 8.206, 5.489], [5.117, 3.562, 10.132], [8.765, 9.824, 6.422], [5.03, 0.634, 8.431], [2.208, 0.648, 5.665], [3.503, 9.805, 10.86], [4.103, 10.364, 12.252], [5.681, 7.264, 9.142], [8.617, 8.44, 11.222], [8.926, 1.836, 9.81], [8.962, 6.721, 6.613], [1.366, 6.516, 15.566], [8.94, 5.704, 7.893], [10.147, 10.12, 5.577], [2.024, 7.051, 11.126], [7.987, 1.631, 8.408], [7.657, 6.452, 5.642], [0.04, 3.918, 9.05], [5.44, 9.821, 7.54], [5.764, 9.775, 5.933], [8.961, 4.293, 8.689], [5.962, 3.449, 14.788], [7.039, 8.801, 11.389], [0.853, 1.554, 8.757], [3.611, 1.467, 6.014], [2.461, 5.691, 5.501], [6.32, 4.513, 10.532], [8.666, 0.412, 7.612], [0.486, 3.201, 15.11], [1.766, 6.825, 7.748], [0.97, 10.491, 9.126], [6.324, 6.992, 7.687], [7.854, 4.413, 9.899], [2.416, 5.366, 15.988], [6.371, 1.542, 8.481], [6.106, 6.777, 6.081], [6.75, 10.416, 11.597], [8.414, 3.063, 7.759], [5.112, 5.533, 5.678], [2.144, 10.377, 10.227], [1.471, 6.856, 6.139], [6.34, 8.486, 9.941], [10.198, 9.943, 9.941], [4.819, 0.511, 5.337], [1.926, 3.928, 15.454], [8.879, 8.308, 7.018], [5.368, 2.106, 12.519], [3.632, 4.993, 7.724], [3.628, 3.132, 5.691], [1.719, 6.419, 12.554], [0.804, 2.565, 11.162], [10.18, 8.808, 11.106], [6.59, 4.415, 12.184], [1.202, 9.896, 6.084], [1.726, 8.403, 5.604], [5.592, 0.485, 12.611], [1.096, 9.805, 7.688], [4.09, 7.516, 8.767], [7.354, 10.024, 5.605], [10.417, 3.663, 13.671], [0.611, 7.585, 10.496], [10.486, 2.442, 9.806], [10.402, 6.494, 5.871], [4.149, 9.313, 22.985], [9.405, 9.308, 22.997], [5.295, 0.56, 23.419], [2.842, 9.45, 19.219], [1.597, 4.111, 19.807], [0.369, 2.308, 21.601], [5.641, 7.932, 15.752], [5.621, 5.812, 21.6], [5.291, 4.063, 23.414], [3.935, 3.798, 18.716], [4.145, 5.81, 22.985], [8.151, 2.308, 21.414], [6.887, 1.502, 15.402], [1.486, 0.56, 21.883], [9.96, 6.085, 18.2], [0.69, 7.636, 17.397], [8.462, 0.445, 15.584], [8.176, 5.683, 19.193], [0.372, 9.31, 21.602], [8.146, 5.812, 21.414], [1.638, 0.474, 19.808], [2.864, 8.362, 14.233], [6.91, 4.116, 19.762], [1.481, 7.559, 21.879], [0.868, 7.92, 14.092], [2.652, 2.306, 19.257], [7.292, 7.562, 19.648], [2.855, 0.565, 23.358], [5.669, 0.391, 18.132], [0.048, 7.554, 23.412], [3.152, 5.602, 19.321], [5.291, 7.56, 23.416], [7.138, 5.898, 17.52], [6.871, 0.606, 19.828], [8.109, 0.56, 23.376], [6.039, 7.617, 17.702], [4.146, 2.31, 22.987], [4.621, 9.096, 18.21], [2.894, 5.807, 21.396], [9.333, 3.825, 19.201], [1.482, 4.058, 21.88], [2.9, 9.321, 21.397], [7.74, 2.303, 13.564], [5.626, 9.313, 21.606], [7.993, 2.338, 19.259], [9.225, 0.833, 18.808], [2.852, 4.061, 23.353], [9.403, 2.306, 22.997], [0.366, 5.807, 21.597], [7.146, 9.419, 17.756], [8.106, 7.561, 23.37], [6.737, 4.061, 21.896], [0.048, 4.057, 23.415], [6.9, 2.182, 17.538], [2.899, 2.308, 21.396], [1.327, 2.366, 17.824], [2.852, 7.562, 23.348], [4.023, 0.832, 19.12], [8.431, 9.535, 19.295], [9.654, 6.907, 13.764], [9.4, 5.806, 22.996], [9.963, 3.642, 16.302], [8.105, 4.059, 23.37], [8.155, 9.318, 21.415], [0.344, 4.143, 18.006], [0.052, 0.557, 23.417], [2.005, 7.526, 19.58], [6.741, 0.561, 21.9], [4.681, 6.464, 18.58], [5.625, 2.31, 21.606], [6.736, 7.561, 21.897], [1.986, 5.532, 17.615], [3.852, 9.552, 15.754], [9.773, 5.328, 12.35], [6.49, 8.049, 12.683], [2.047, 9.217, 17.417], [6.014, 0.086, 14.113], [3.014, 3.363, 10.597], [9.962, 8.747, 18.465], [9.904, 1.402, 13.034], [10.467, 0.39, 16.833], [7.777, 8.607, 14.671], [5.114, 0.847, 16.332], [3.191, 8.216, 11.111], [5.508, 4.278, 17.052], [4.542, 6.886, 13.857], [0.056, 8.698, 15.774], [0.663, 1.597, 14.984]]}, "run_times": ["melt and quench of 2 cells with the learned potential PET-MAD, 64 runs (160 atoms): 2,418 to 5,605 s each on 4 vCPUs (AMD EPYC, Intel Xeon).", "r²SCAN relaxation, 128 runs (160 atoms): 101 to 1,026 s each on 16 vCPUs (AMD EPYC, Intel Xeon).", "HSE06 single point, 4 runs (160 atoms): 413 to 654 s each on 16 vCPUs (AMD EPYC)."]}